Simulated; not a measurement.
{"formula": "HfZrGe2", "space_group": "Pmc2_1", "property": "electric field gradients and quadrupole couplings", "method": {"name": "r²SCAN", "program": "dft", "known_error": "In our tests on 74 crystals, 83 quadrupole couplings of various elements lay typically 10% from the measured ones, and within 25% four times in five, though small ones can be far off."}, "notes": ["The gradients are for atoms at rest. Vzz is the tensor's principal value of largest size. A coupling is the size of eQVzz/h, for the isotope's tabulated quadrupole moment Q (Stone, IAEA, INDC(NDS)-0833, 2021). A site's number counts its element's sites in the structure's order.", "Spin–orbit coupling is left out, which can move the gradients at and beside Hf. In our tests it moved some heavy elements' by next to nothing, and Bi's in Bi₂Se₃ by over half."], "caution": "Some of these results are doubtful; see the notes after them.", "structure": {"cell": {"a": 3.912, "b": 5.371, "c": 7.033}, "sites": [["Hf", "2a", 0, 0.1166, 0], ["Zr", "2b", 0.5, 0.3822, 0.3543], ["Ge", "2a", 0, 0.4049, 0.6289], ["Ge", "2b", 0.5, 0.0956, 0.7254]], "relaxed_in": "r²SCAN", "starting_structure": "a calculated one from the Alexandria database"}, "values": {"sites": {"Hf": {"Vzz_1e21_V_per_m2": -4.14, "asymmetry": 0.2, "isotope": "177Hf", "quadrupole_coupling_size_MHz": 337, "highest_NQR_line_MHz": 72.0}, "Zr": {"Vzz_1e21_V_per_m2": -1.82, "asymmetry": 0.33, "isotope": "91Zr", "quadrupole_coupling_size_MHz": 7.74, "highest_NQR_line_MHz": 2.27}, "Ge1": {"Vzz_1e21_V_per_m2": -6.59, "asymmetry": 0.75, "Vzz_axis": "at 84° to its shortest bond (to Ge)", "isotope": "73Ge", "quadrupole_coupling_size_MHz": 31.3, "highest_NQR_line_MHz": 4.96}, "Ge2": {"Vzz_1e21_V_per_m2": -6.67, "asymmetry": 0.69, "Vzz_axis": "at 85° to its shortest bond (to Ge)", "isotope": "73Ge", "quadrupole_coupling_size_MHz": 31.6, "highest_NQR_line_MHz": 5.06}}}, "ground_state": {"method": "r²SCAN", "program": "dft", "energy_above_hull_meV_per_atom": 15, "magnetic_order": "none"}, "notes_on_the_results": {"notes": ["By Löwdin's projections, Ge1's p orbital along the axis of Vzz holds 1.09 electrons, and the two across it 0.96 each on average; Ge2's p orbital along the axis of Vzz holds 1.10 electrons, and the two across it 0.96 each on average. These counts move charge from anions to cations, so they compare only between sites with like neighbours, and to about 0.03 electron. In our tests an imbalance of under 0.2 electron followed the gradient poorly.", "At Hf and Zr, a coarser mesh of k-points may change the gradient by up to a quarter, or by 0.04 × 10²¹ V/m² where it is small."]}, "run_times": {"this_property": ["r²SCAN single point with electric field gradients, 2 runs (8 atoms): 27 s (1,260 k-points) and 46 s (2,640 k-points) on 16 vCPUs (AMD EPYC).", "r²SCAN single point (8 atoms, 630 k-points): 55 s on 4 vCPUs (AMD EPYC).", "Together these used 23 vCPU-minutes."]}}